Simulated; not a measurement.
{"formula": "TcC3O3Cl", "space_group": "I-43m", "property": "lattice thermal conductivity", "of": {"temperature_K": 600}, "method": {"name": "the phonons' Boltzmann equation with three-phonon, four-phonon and isotope scattering, and wave-like tunnelling between branches, on forces from r²SCAN+rVV10", "program": "The DFT code, phono3py 4.13 and FourPhonon 1.3, with our own scripts for the force constants", "known_error": "In our tests near 300 K, some in PBEsol, crystals that were too anharmonic for this method or had imaginary modes came out at 0.3 to 4 times the measured value."}, "notes": ["The crystal is taken as perfectly ordered, and any mixing of its elements on one kind of site, as in a solid solution, would usually lower the conductivity, and greatly if their masses differ widely.", "Tc is taken as one isotope, and the defects that radioactive decay leaves in a real crystal, which lower its conductivity, are left out.", "Wavevectors q are in the reciprocal axes of the conventional cell.", "The remaining notes are on the crystal's structure and ground state.", "In a crystal of molecules, the gap in r²SCAN+rVV10 was typically 35 to 45% narrower than by G₀W₀ in our tests."], "caution": "Some of these results are doubtful; see the notes after them.", "structure": {"cell": {"a": 10.113}, "sites": [["Tc", "8c", 0.1349, 0.1349, 0.1349], ["C", "24g", 0.1368, 0.1368, 0.3216], ["O", "24g", 0.1387, 0.1387, 0.435], ["Cl", "8c", 0.382, 0.382, 0.382]], "relaxed_in": "r²SCAN+rVV10", "starting_structure": "a calculated one from the Materials Cloud three-dimensional crystals database, as copied in the data set Massive Atomic Diversity"}, "values": {"conductivity_W_per_m_K": null}, "ground_state": {"method": "r²SCAN+rVV10", "program": "dft", "energy_above_hull_meV_per_atom": 131, "magnetic_order": "none"}, "notes_on_the_results": {"notes": ["The conductivity isn't settled, since the calculation gives its phonons a mean width of 50.6% of their frequencies, counting none as over 100%, which is too wide for the method, whose limit is 8%. That width may be the method's error, since the crystal has stiff bonds, with phonons up to 2117 cm⁻¹, and where such bonds swing, as in a molecular ion, this method can overstate four-phonon scattering. Without four-phonon scattering, whose calculated rates are unsure once they are so high, the mean width would be 3.2%. The fitted force constants give no imaginary phonon.", "Much of the heat would pass by tunnelling between modes, which this method overestimates in a crystal of weakly bound layers, chains or molecules. The solution itself came to 1.27 W/(m K), as a mean over directions. That and the figures below may be far off, and count as no values. In our tests, crystals that were too anharmonic mostly came out at 0.4 to 0.9 times their measured conductivities, but CuI at 4 times. The force constants were fitted to the forces in 44 randomly displaced supercells, with Born charges found by perturbation theory with r²SCAN.", "The heat capacity is 2.16 MJ/(m³ K). In displacements as large as classical thermal motion's, the cubic forces are 19% of the harmonic ones. The strongest bonds set that figure, which says little of a loosely held atom. Over all the modes, most of which carry little heat, the phonons' widths are on average 50.6% of their frequencies, and would be 3.2% without four-phonon scattering. Four-phonon collisions make 54% of the scattering of those that carry the heat.", "Half of the heat is carried by phonons below 26 cm⁻¹, and nine tenths below 46, in a spectrum that reaches 2117 and whose widest gap runs from 682 to 1979. Half is carried by free paths of over 3.1 nm, in modes that hold 0.59% of the heat capacity. Half is carried by phonons that are faster than 1.7 km/s, and half by those that live longer than 1.6 ps. These medians follow whichever modes still carry the heat, so more scattering can raise them.", "By frequency, 32% of the heat is carried below 20 cm⁻¹, and from there, in steps of 10 cm⁻¹, the shares are 42, 14, 4 and 5%, with 4% above 60. By branch, counted from the lowest at each wavevector, the first 6 carry 36, 34, 22, 2, 2 and 1%, and the other 90 together 4%.", "These are the 8 modes with the largest shares of the heat on this mesh of 125 wavevectors, each with its number of equivalent wavevectors, its frequency, speed and lifetime, and their joint share: branch 2 at q = (1/5, 1/5, 0), ×12, 18 cm⁻¹, 1.9 km/s, 3.4 ps, 17.5%; branch 3 at q = (1/5, 1/5, 0), ×12, 28 cm⁻¹, 2.7 km/s, 1.6 ps, 16.3%; branch 1 at q = (1/5, 1/5, 0), ×12, 13 cm⁻¹, 1.4 km/s, 5.0 ps, 14.2%; branch 1 at q = (2/5, 1/5, 1/5), ×24, 25 cm⁻¹, 1.5 km/s, 2.2 ps, 10.1%; branch 2 at q = (2/5, 1/5, 1/5), ×24, 29 cm⁻¹, 1.7 km/s, 1.3 ps, 8.1%; branch 1 at q = (3/5, 1/5, 0), ×24, 36 cm⁻¹, 1.9 km/s, 0.63 ps, 4.0%; branch 2 at q = (2/5, 0, 0), ×6, 26 cm⁻¹, 1.9 km/s, 1.5 ps, 3.2%; branch 1 at q = (2/5, 0, 0), ×6, 26 cm⁻¹, 1.9 km/s, 1.5 ps, 3.2%. The modes nearest Γ also stand for the longer waves that the mesh misses, so their shares, and those of the lowest frequencies, depend on the mesh. The four-phonon rates are sampled at random, so the lifetime and share of a mode that is scattered mostly that way can be far off.", "It would be 16% higher without four-phonon scattering, the same with one isotope of each element, and the same by relaxation times. Tunnelling between modes gives 92% of it, or 1.2 W/(m K), which is left out of the shares of the heat above. In grains of 100 nm, whose walls scatter every phonon, it is 1.26 W/(m K), or 99% as much. That includes 1.2 W/(m K) of tunnelling, which was calculated again with the walls' scattering added to the modes' widths. Of the heat in those grains, tunnelling aside, half is carried below 26 cm⁻¹ and nine tenths below 47, and the lowest three branches carry 91%. Tunnelling isn't calculated again for the mean values without four-phonon scattering and with one isotope of each element, but is held at 1.2 W/(m K).", "By the fitted force constants, the lowest optical mode at Γ is 62 cm⁻¹, with 38% of its kinetic energy on Tc, 32% on O and 21% on C; and the lowest mode of the waves that double the cell, at N, is 28 cm⁻¹, moving the atoms mostly across the wavevector, with 50% of its kinetic energy on Tc, 19% on Cl, 16% on O and 15% on C. Under 40 cm⁻¹ the fit can be off by tens of cm⁻¹, and can hide a weak instability. A mode can be low because its atoms are heavy, so these shares needn't show which atom is held most loosely.", "At 600 K its phonons are strongly damped. Heat then also shifts their frequencies, which is left out, and can change the value by a third or more. The widths and the four-phonon share may be too high, and the conductivity too low, since the crystal has stiff bonds, with phonons up to 2117 cm⁻¹, and where such bonds swing, as in a molecular ion, this method can overstate four-phonon scattering.", "A separate calculation of its harmonic spectrum, by frozen waves, found no imaginary mode at its own wavevectors."]}, "run_times": {"this_property": ["Drawing of randomly displaced supercells: 2 s on 4 vCPUs (Intel Xeon).", "r²SCAN+rVV10 single point, 48 runs: from 8 s (96 atoms, 2 k-points) to 50 s (128 atoms, 4 k-points) on 16 vCPUs, summing to 16 min.", "r²SCAN DFPT permittivity and Born charges with their ground state (32 atoms, 3×3×3 k-mesh, further k-points of its own for the field's response): 10 s on 16 vCPUs (AMD EPYC).", "phono3py and FourPhonon, phonon Boltzmann transport with three-phonon scattering and randomly sampled four-phonon processes, after a fit of force constants to given forces (32 atoms, 125 three-phonon q-points): 87 s on 16 vCPUs (AMD EPYC).", "Together these used 4.6 vCPU-hours."]}}